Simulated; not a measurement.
{"formula": "Y4MgIn2", "space_group": "R-3m", "property": "altermagnetism and spin splitting", "method": {"name": "r²SCAN", "program": "dft", "known_error": "Its classing of a given order agreed with a second analysis for all 137 antiferromagnets in our tests, so it is as sure as the calculated order and structure."}, "caution": "The crystal's structure or ground state is in some doubt; see the notes after the results.", "structure": {"cell": {"a": 5.258, "c": 25.355}, "sites": [["Y", "6c", 0, 0, 0.1304], ["Y", "6c", 0, 0, 0.3835], ["Mg", "3a", 0, 0, 0], ["In", "6c", 0, 0, 0.2546]], "relaxed_in": "r²SCAN", "starting_structure": "a calculated one from the Alexandria database"}, "values": {"is_altermagnet": false, "largest_spin_moment_within_a_sphere_μB": 0.24}, "ground_state": {"method": "r²SCAN", "program": "dft", "energy_above_hull_meV_per_atom": 93, "magnetic_order": "antiferromagnetic", "kind_of_order_is_decided_in_this_method": false}, "notes_on_the_results": {"notes": ["In the calculated order, spins are parallel out to 6.34 Å, and opposed in all of the Y1–Y1 pairs at 6.61 Å and in none at 8.24 Å. An element's sites are numbered as they come in the structure. The real crystal's pattern can be another.", "It isn't an altermagnet, since a translation takes one spin's atoms to the other's, which makes the two spins' bands the same at every k-point. None of the orders that were searched is one.", "The remaining notes are on the crystal's structure and ground state.", "The magnetic order is undecided, since the lowest states are too close to rank with confidence. DFT often gives a metal weak moments that the real one lacks, so this one's may not be real."]}}